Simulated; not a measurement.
{"formula": "Ag2HgSiTe3Se", "space_group": "Cm", "property": "refractive index and optical absorption", "method": {"name": "r²SCAN+rVV10 by independent particles, moved to HSE06's gap, without excitons, local fields, phonons or spin–orbit coupling", "program": "dft", "known_error": "In our tests on 54 crystals with direct gaps over 1.2 eV, it missed the refractive index measured below the gap by 3% on average, while Abbe numbers were about a quarter too high, and absorption near the edge was often only half the measured."}, "notes": ["If p, d or f levels of Hg and Te form a band edge, spin–orbit coupling mixes them, which can shrink the spread between polarisations.", "The onsets share the error of HSE06's gap. In our tests on 80 compounds of Cu or Ag, HSE06 missed the measured gap by 0.35 eV on average, and was usually too narrow.", "The remaining notes are on the crystal's structure and ground state.", "r²SCAN+rVV10 puts Cu's and Ag's filled d levels too high, so such a compound's gap is typically 0.6 to 1.1 eV too narrow, and can close."], "caution": "Some of these results are doubtful; see the notes after them.", "structure": {"cell": {"a": 8.889, "b": 8.701, "c": 7.447, "beta": 125.55}, "sites": [["Ag", "4b", 0, 0.2259, 0], ["Hg", "2a", 0.4059, 0, 0.4877], ["Si", "2a", 0.9628, 0, 0.532], ["Te", "2a", 0.3158, 0, 0.7897], ["Te", "4b", 0.3719, 0.2748, 0.27], ["Se", "2a", 0.8376, 0, 0.7218]], "relaxed_in": "r²SCAN+rVV10", "starting_structure": "a calculated one from the Open Quantum Materials Database"}, "values": {"refractive_index_at_long_wavelengths": 3.12, "electronic_permittivity": 9.76, "refractive_index_at_589_nm": 3.44, "refractive_index_at_589_nm_by_polarisation": {"at 60° from a": 3.35, "at 24° from c": 3.44, "along b": 3.52}, "birefringence_at_long_wavelengths": 0.41, "birefringence_at_589_nm": 0.171, "abbe_number": null, "onset_of_direct_absorption_at_1_per_μm_eV": 0.99, "onset_above_band_gap_eV": 0.06, "onset_of_direct_absorption_at_10_per_μm_eV": 1.88, "direct_absorption_at_589_nm_per_μm": 13, "efficiency_of_an_ideal_solar_cell_0.5_μm_thick_by_direct_absorption_percent": 28.5}, "ground_state": {"method": "r²SCAN+rVV10", "program": "dft", "energy_above_hull_meV_per_atom": 45, "magnetic_order": "none"}, "notes_on_the_results": {"notes": ["Every transition is moved up by 0.42 eV, which makes the least direct gap 0.93 eV, as in HSE06. That is also its band gap.", "The transition across r²SCAN+rVV10's least direct gap, at Γ, is allowed: its Kane energy 2|p|²/m is 1.94 eV, as a mean over polarisations.", "Some polarisation reaches 1 per μm at 0.94 eV, and at 1.49 eV all of them do, a spread of 0.55 eV. The first polarisation lies along b and the last at 23° from a, 90° apart.", "Up to 8 eV, the mean ε₂, smoothed, has a peak of 11 at 4.0 eV.", "Light of 589 nm lies above the direct gap, so the index there is the real part of a complex one, which we haven't tested and which can change fast with the wavelength. The mean index doesn't rise from 656 nm to 486, where it is 3.49 and 3.47, so it has no Abbe number.", "Sunlight (AM1.5G) offers 51.7 mA/cm² above the band gap of 0.93 eV, of which a film 500 nm thick on a mirror, with no reflection at its front, absorbs 48.0. With only the radiative loss of a perfect absorber with that gap, a film's efficiency would be 28.5%.", "Spin–orbit coupling, which is left out, narrows the least direct gap by 0.13 eV, and may move the onsets by as much.", "The remaining notes are on the crystal's structure and ground state.", "The crystal's relaxation moved far from the starting structure."]}, "run_times": {"this_property": ["HSE06 single point with band energies (8 atoms, 75 k-points, bands at 3 k-points): 34 s on 16 vCPUs (AMD EPYC).", "HSE06 single point (8 atoms, 75 k-points): 1.8 min on 16 vCPUs (Intel Xeon).", "r²SCAN+rVV10 single point with independent-particle optics, 2 runs (8 atoms, 128 k-points): 58 s (1 k-point for the optics, 14 empty bands) and 21 min (42 empty bands) on 4 vCPUs (AMD EPYC).", "Together these used 2.1 vCPU-hours."]}}